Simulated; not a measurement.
{"formula": "Mg2Rh3Zn", "space_group": "Cmmm", "property": "surface energy and work function", "of": {"face": "(1 1 0)", "termination": "half a plane of Rh, with Mg at 0.68 Å, Rh at 1.38 Å and Zn at 2.04 Å beneath it as cut"}, "method": {"name": "r²SCAN on a slab", "program": "dft", "known_error": "In our r²SCAN tests, work functions were 0.2 eV too low on average and up to 0.7 (37 faces of 16 crystals), and five elements' mean surface energies within 21% of measurement; compounds' are untested."}, "notes": ["The surface stress is rough: in our test on one face of a metal, it went from 0.8 to 1.9 N/m with the mesh and the thickness.", "The cut leaves half of one plane on each side, and a face that ends in a whole plane can have very different values.", "The cut breaks 28.7 Mg–Rh (2.64 to 2.65 Å), 14.4 Rh–Rh (2.99 to 3.14 Å), 9.6 Mg–Zn (3.05 Å), 9.6 Rh–Zn (2.64 Å) and 4.8 Mg–Mg (3.03 Å) bonds per nm², for the two new faces together.", "The slab is bare and stoichiometric. A learned potential (PET-OMat) chose its cut and starting positions, from which r²SCAN relaxed it. A reconstruction may have been missed, and no other thickness was tried."], "structure": {"cell": {"a": 4.298, "b": 12.919, "c": 3.07}, "sites": [["Mg", "4i", 0, 0.3325, 0], ["Rh", "2c", 0.5, 0, 0.5], ["Rh", "4j", 0, 0.1615, 0.5], ["Zn", "2a", 0, 0, 0]], "relaxed_in": "r²SCAN", "starting_structure": "a calculated one from the Alexandria database", "slab": {"atoms": 48, "thickness_A": 16.3, "surface_cell": {"a": 3.07, "b": 13.61, "gamma": 90.0}}}, "values": {"surface_energy_J_per_m2": 1.89, "work_function_eV": 4.02, "tensile_surface_stress_averaged_over_directions_N_per_m": 1.5, "outer_atoms_move_out_from_slab_middle_A": {"Rh": -0.33}}, "ground_state": {"method": "r²SCAN", "program": "dft", "energy_above_hull_meV_per_atom": 0, "magnetic_order": "none"}, "notes_on_the_results": {"notes": ["Another cut of this face gives 1.9 J/m², as the mean of its two sides."]}, "run_times": {"this_property": ["The learned potential PET-OMat, first guess at the structure, which DFT may not use (6 atoms): 6 s on 4 vCPUs (Intel Xeon).", "The learned potential PET-OMat, screening and relaxations of candidate slabs, 3 runs (at most 112 atoms): from 44 s (1 face) to 2.4 min (13 faces) on 16 vCPUs, summing to 4.0 min.", "r²SCAN relaxation in a fixed cell, 5 runs (cell with vacuum): from 8 s (12 atoms, 108 k-points, 4 steps) to 1.8 min (60 atoms, 27 k-points, 7 steps) on 16 vCPUs, summing to 4.8 min.", "r²SCAN single point, 3 runs: from 40 s (12 atoms, 234 k-points, cell with vacuum) to 46 s (6 atoms, 2,304 k-points) on 4 vCPUs (Intel Xeon), summing to 2.2 min.", "r²SCAN single point, 7 runs: from 11 s (6 atoms, 2,574 k-points) to 2.8 min (60 atoms, 65 k-points, cell with vacuum) on 16 vCPUs, summing to 9.1 min.", "Together these used 4.9 vCPU-hours.", "These runs were for 5 cuts of its faces together."]}}